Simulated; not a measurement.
{"formula": "Cs2CoCl4", "space_group": "Pnma", "property": "lattice thermal conductivity", "of": {"temperature_K": 600}, "method": {"name": "the phonons' Boltzmann equation with three-phonon, four-phonon and isotope scattering but none by spins, and wave-like tunnelling between branches, on forces from r²SCAN+U+rVV10", "program": "The DFT code, phono3py 4.13 and FourPhonon 1.3, with our own scripts for the force constants", "known_error": "In our tests near 300 K, some in PBEsol, crystals that were too anharmonic for this method or had imaginary modes came out at 0.3 to 4 times the measured value."}, "notes": ["The crystal is taken as perfectly ordered, and any mixing of its elements on one kind of site, as in a solid solution, would usually lower the conductivity, and greatly if their masses differ widely.", "The forces are those of the antiferromagnetic state that was calculated, at 0 K. Heat that the spins carry is left out, and so is their scattering of phonons. That scattering would lower the lattice's part, above all where the spins are disordered. In our test at 300 K, MnF₂, MnO and MnTe, and NiO and Fe₂O₃ with a U, came out at 0.7 to 1.4 times their measured conductivities, but Cr₂O₃ at 3.4 times.", "An element's sites are numbered in the order in which the structure lists them.", "Wavevectors q are in the reciprocal axes of the conventional cell.", "The remaining notes are on the crystal's structure and ground state.", "In our tests on five chlorides and bromides, the gap in r²SCAN with a U was up to 1.5 eV too narrow.", "r²SCAN+U+rVV10 can choose the wrong magnetic order, or give one to a crystal that really has none."], "caution": "Some of these results are doubtful; see the notes after them.", "values": {"conductivity_W_per_m_K": null}, "structure": {"cell": {"a": 9.738, "b": 7.272, "c": 12.699}, "sites": [["Cs", "4c", 0.0234, 0.25, 0.17], ["Cs", "4c", 0.3603, 0.25, 0.8987], ["Co", "4c", 0.2635, 0.25, 0.5784], ["Cl", "4c", 0.1869, 0.25, 0.4098], ["Cl", "4c", 0.4949, 0.25, 0.6042], ["Cl", "8d", 0.172, -0.0035, 0.6535]], "relaxed_in": "r²SCAN+U+rVV10 (U = 2.3 eV on Co)", "starting_structure": "a calculated one from the Materials Project"}, "ground_state": {"method": "r²SCAN+U+rVV10", "program": "dft", "energy_above_hull_meV_per_atom": 0, "magnetic_order": "antiferromagnetic", "kind_of_order_is_decided_in_this_method": false}, "notes_on_the_results": {"notes": ["The conductivity isn't settled, since in displacements as large as thermal motion's at 600 K the cubic forces are 41.0% of the harmonic ones, and we trust force constants of the lattice at rest only up to 30%. The fitted force constants give no imaginary phonon.", "Its phonons' widths are on average 42.1% of their frequencies, counting none as over 100%, where we trust this perturbation theory only up to 8%. Without four-phonon scattering, whose calculated rates are unsure once they are so high, the mean width would be 16.2%. The solution itself came to 0.20 W/(m K), as a mean over directions. That and the figures below may be far off, and count as no values. In our tests, crystals that were too anharmonic mostly came out at 0.4 to 0.9 times their measured conductivities, but CuI at 4 times. The force constants were fitted to the forces in 50 randomly displaced supercells, with Born charges found by perturbation theory with PBEsol+U, on the crystal as relaxed in that, with a U of 3.32 eV on Co.", "By direction, the solution came to 0.22 W/(m K) along a, 0.20 along b and 0.19 along c.", "The heat capacity is 1.27 MJ/(m³ K). In displacements as large as classical thermal motion's, the cubic forces are 41% of the harmonic ones. The strongest bonds set that figure, which says little of a loosely held atom. Over all the modes, most of which carry little heat, the phonons' widths are on average 42.1% of their frequencies, and would be 16.2% without four-phonon scattering. Four-phonon collisions make 39% of the scattering of those that carry the heat.", "Half of the heat is carried by phonons below 20 cm⁻¹, and nine tenths below 61, in a spectrum that reaches 339 and whose widest gap runs from 155 to 283. Half is carried by free paths of over 2.8 nm, in modes that hold 0.37% of the heat capacity. Half is carried by phonons that are faster than 1.4 km/s, and half by those that live longer than 1.8 ps. These medians follow whichever modes still carry the heat, so more scattering can raise them.", "By frequency, in steps of 20 cm⁻¹ from zero, the shares of the heat are 50, 32, 7, 3, 3 and 1%, with 4% above 120. By branch, counted from the lowest at each wavevector, the first 6 carry 24, 30, 19, 2, 2 and 1%, and the other 78 together 21%.", "These are the 8 modes with the largest shares of the heat on this mesh of 175 wavevectors, each with its number of equivalent wavevectors, its frequency, speed and lifetime, and their joint share: branch 3 at q = (1/5, 0, 0), ×2, 21 cm⁻¹, 2.9 km/s, 2.7 ps, 5.3%; branch 1 at q = (1/5, 0, 0), ×2, 10 cm⁻¹, 1.4 km/s, 10 ps, 4.6%; branch 2 at q = (0, 1/7, 0), ×2, 10 cm⁻¹, 1.5 km/s, 8.8 ps, 4.5%; branch 2 at q = (1/5, 0, 0), ×2, 10 cm⁻¹, 1.4 km/s, 8.6 ps, 4.3%; branch 3 at q = (1/5, 0, 1/5), ×4, 24 cm⁻¹, 2.5 km/s, 1.9 ps, 4.3%; branch 2 at q = (0, 0, 1/5), ×2, 7 cm⁻¹, 1.4 km/s, 13 ps, 4.1%; branch 1 at q = (0, 1/7, 1/5), ×4, 12 cm⁻¹, 1.4 km/s, 4.5 ps, 3.4%; branch 1 at q = (1/5, 0, 1/5), ×4, 12 cm⁻¹, 1.4 km/s, 4.3 ps, 3.0%. The modes nearest Γ also stand for the longer waves that the mesh misses, so their shares, and those of the lowest frequencies, depend on the mesh. The four-phonon rates are sampled at random, so the lifetime and share of a mode that is scattered mostly that way can be far off.", "It would be 21% higher without four-phonon scattering, the same with one isotope of each element, and the same by relaxation times, which treat every collision as resisting the flow. Tunnelling between modes gives 77% of it, or 0.15 W/(m K), which is left out of the shares of the heat above. Our own correction for the longest sound waves, which phono3py's mesh samples poorly, gives 5% of the conductivity. In grains of 100 nm, whose walls scatter every phonon, it is 0.20 W/(m K), or 100% as much. That includes 0.15 W/(m K) of tunnelling, which was calculated again with the walls' scattering added to the modes' widths. Of the heat in those grains, tunnelling aside, half is carried below 20 cm⁻¹ and nine tenths below 65, and the lowest three branches carry 72%. With tunnelling, the conductivity within such a grain is 0.21 W/(m K) along a, 0.20 along b and 0.19 along c. Tunnelling isn't calculated again for the mean values without four-phonon scattering and with one isotope of each element, but is held at 0.15 W/(m K).", "By the fitted force constants, the lowest optical mode at Γ is 24 cm⁻¹, with 64% of its kinetic energy on Cs (45% on Cs2 and 19% on Cs1) and 30% on Cl (17% on Cl3); and the lowest mode of the waves that double the cell, at q = (0, 0, 1/2), is 16 cm⁻¹, moving the atoms mostly along b, with 52% of its kinetic energy on Cs (27% on Cs1 and 25% on Cs2), 34% on Cl (21% on Cl3) and 14% on Co. Under 40 cm⁻¹ the fit can be off by tens of cm⁻¹, and can hide a weak instability. A mode can be low because its atoms are heavy, so these shares needn't show which atom is held most loosely.", "At 600 K its phonons are strongly damped. Heat then also shifts their frequencies, which is left out, and can change the value by a third or more.", "A separate calculation of its harmonic spectrum, by frozen waves, found no imaginary mode at its own wavevectors.", "The remaining notes are on the crystal's structure and ground state.", "The magnetic order is undecided, since the lowest states are too close to rank with confidence.", "The gap depends on the order: in r²SCAN+U+rVV10 and on the same k-points, another state, with a net moment of 1.5 μB per formula unit, has a gap that is 0.06 eV narrower."]}, "run_times": {"this_property": ["Drawing of randomly displaced supercells: 2 s on 4 vCPUs (AMD EPYC).", "r²SCAN+U+rVV10 single point, 54 runs (spin-polarised): from 26 s (84 atoms, 1 k-point) to 2.0 min (140 atoms, 2 k-points) on 16 vCPUs (AMD EPYC), summing to 53 min.", "PBEsol+U single point, 2 runs (28 atoms, 12 k-points, spin-polarised): 35 to 43 s each on 4 vCPUs (AMD EPYC).", "PBEsol+U single point (28 atoms, 54 k-points, spin-polarised): 35 s on 16 vCPUs (AMD EPYC).", "PBEsol+U search for the lowest filling of the orbitals (28 atoms, 4 k-points, spin-polarised, light settings): 97 s on 4 vCPUs (AMD EPYC).", "PBEsol+U relaxation (28 atoms, 12 k-points, spin-polarised, 5 steps): 30 s on 16 vCPUs (AMD EPYC).", "PBEsol+U single point with band energies, 2 runs (28 atoms, 54 k-points, spin-polarised): 66 s (bands at 19 k-points) and 1.7 min (bands at 48 k-points) on 16 vCPUs (AMD EPYC).", "PBEsol+U DFPT permittivity and Born charges with their ground state (28 atoms, 24 k-points, further k-points of its own for the field's response, spin-polarised): 2.5 min on 16 vCPUs (AMD EPYC).", "phono3py and FourPhonon, phonon Boltzmann transport with three-phonon scattering and randomly sampled four-phonon processes, after a fit of force constants to given forces (28 atoms, 175 three-phonon q-points): 11 min on 16 vCPUs (Intel Xeon).", "Together these used 19 vCPU-hours."]}}